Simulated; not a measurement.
{"formula": "GaIrS", "space_group": "Pmn2_1", "property": "refractive index and optical absorption", "method": {"name": "r²SCAN by independent particles, moved to HSE06's gap, without excitons, local fields, phonons or spin–orbit coupling", "program": "dft", "known_error": "In our tests on 54 crystals with direct gaps over 1.2 eV, it missed the refractive index measured below the gap by 3% on average, while Abbe numbers were about a quarter too high, and absorption near the edge was often only half the measured."}, "notes": ["If p, d or f levels of Ir form a band edge, spin–orbit coupling mixes them, which can brighten a weak or forbidden transition, though not one that parity forbids, and can shrink the spread between polarisations.", "The onsets share the error of HSE06's gap. In our tests on nine compounds of Pd, Pt or Ir without moments, none an oxide, fluoride or chloride, HSE06 missed the measured gap by 0.3 eV on average, either way.", "Coordinates of k are in the reciprocal axes of the conventional cell.", "The remaining notes are on the crystal's structure and ground state.", "With spin–orbit coupling a gap in r²SCAN is usually too narrow, so it needn't be nearer the real one than the gap without."], "caution": "Some of these results are doubtful; see the notes after them.", "structure": {"cell": {"a": 2.924, "b": 5.437, "c": 6.151}, "sites": [["Ga", "2a", 0, 0.0778, 0], ["Ir", "2a", 0, 0.2789, 0.3561], ["S", "2a", 0, 0.4225, 0.7376]], "relaxed_in": "r²SCAN", "starting_structure": "a calculated one from the Alexandria database"}, "values": {"refractive_index_at_long_wavelengths": 3.91, "electronic_permittivity": 15.3, "refractive_index_at_589_nm": 4.46, "refractive_index_at_589_nm_by_polarisation": {"along a": 4.71, "along b": 4.56, "along c": 4.21}, "birefringence_at_long_wavelengths": 0.351, "birefringence_at_589_nm": 0.506, "abbe_number": null, "onset_of_direct_absorption_at_1_per_μm_eV": 1.56, "onset_above_band_gap_eV": 0.29, "onset_of_direct_absorption_at_10_per_μm_eV": 1.8, "direct_absorption_at_589_nm_per_μm": 29, "efficiency_of_an_ideal_solar_cell_0.5_μm_thick_by_direct_absorption_percent": 23.6}, "ground_state": {"method": "r²SCAN", "program": "dft", "energy_above_hull_meV_per_atom": 64, "magnetic_order": "none"}, "notes_on_the_results": {"notes": ["Every transition is moved up by 0.47 eV, which makes the least direct gap 1.56 eV, as in HSE06. The band gap in HSE06 is 1.26 eV, and without phonons nothing is absorbed between the two.", "The transition across r²SCAN's least direct gap, at a point near k = (0.26, 0.02, 0.41), is weak: its Kane energy 2|p|²/m is 0.62 eV, as a mean over polarisations (0.00 along a, 0.24 along b and 1.6 along c). That is summed over the 2 transitions within about 0.03 eV of the lowest. The first transition at that point whose mean Kane energy is 1 eV or more lies 1.38 eV higher.", "Some polarisation reaches 1 per μm at 1.56 eV, and at 1.72 eV all of them do, a spread of 0.16 eV. By axis, it is first reached at 1.72 eV along a, 1.57 eV along b and 1.56 eV along c.", "Up to 9 eV, the mean ε₂, smoothed, has peaks of 14 at 2.6 eV, 19 at 4.4 eV and 16 at 5.7 eV.", "Light of 589 nm lies above the direct gap, so the index there is the real part of a complex one, which we haven't tested and which can change fast with the wavelength. The mean index doesn't rise from 656 nm to 486, where it is 5.08 and 4.58, so it has no Abbe number.", "Sunlight (AM1.5G) offers 37.1 mA/cm² above the band gap of 1.26 eV, of which a film 500 nm thick on a mirror, with no reflection at its front, absorbs 26.8 by direct transitions. With only the radiative loss of a perfect absorber with that gap, a film's efficiency would be 23.6%. With so indirect a gap a real film also absorbs with a phonon's help, as silicon does, and could be far more efficient.", "Spin–orbit coupling, which is left out, narrows the least direct gap by 0.30 eV, and may move the onsets by as much. A solar cell's efficiency could be far from this one.", "The remaining notes are on the crystal's structure and ground state.", "At its size, the gap in r²SCAN is typically 20 to 40% too narrow, by our tests, and can be under half the real one."]}, "run_times": {"this_property": ["HSE06 single point with band energies (6 atoms, 225 k-points, bands at 11 k-points): 35 s on 16 vCPUs (AMD EPYC).", "HSE06 single point (6 atoms, 225 k-points): 46 s on 16 vCPUs (AMD EPYC).", "r²SCAN single point with independent-particle optics, 2 runs (6 atoms, 350 k-points): 21 s (1 k-point for the optics, 19 empty bands) and 4.5 min (31 empty bands) on 4 vCPUs (AMD EPYC).", "Together these used 41 vCPU-minutes."]}}